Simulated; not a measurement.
{"formula": "Ca4Al6WO16", "space_group": "I-43m", "property": "the elastic constants, and the bulk, shear and Young's moduli", "method": {"name": "small strains, starting from the crystal as relaxed in AM05", "program": "VASP 6.6.1", "run_in": "AM05", "as_run": ["VASP strained the relaxed crystal, in AM05."], "in_general": "The cell is strained slightly along each independent direction, its atoms are relaxed, and the elastic constants are read from the stresses, in the ground state's own method and magnetic order. The moduli are Hill's means for a dense polycrystal at 0 K. They say how a perfect crystal gives at first, and nothing of when it yields or breaks. Our DFT code, VASP or ABINIT gives the forces and stresses, and our own scripts fit the constants to them. Outside our DFT code they also relax the atoms, and they correct VASP's stress for its cutoff."}, "notes": ["VASP strained the relaxed crystal, in AM05."], "caution": "Some of these results are doubtful; see the notes after them.", "values": {"bulk_modulus_in_GPa": null, "shear_modulus_in_GPa": null, "Young's_modulus_in_GPa": null}, "structure": {"cell": {"a": 9.393}, "sites": [["Ca", "8c", 0.2478, 0.2478, 0.2478], ["Al", "12d", 0.25, 0.5, 0], ["W", "2a", 0, 0, 0], ["O", "8c", 0.1092, 0.1092, 0.1092], ["O", "24g", 0.1537, 0.1537, 0.5453]], "relaxed_in": "AM05", "starting_structure": "a calculated one from the Materials Project"}, "notes_on_the_results": {"notes": ["Stiffness: no reliable result. Two cells with opposite strains lie on average 0.05 meV per atom lower than they would if their stress were linear in the strain, so the stresses give no reliable elastic constants. That happens where the atoms are about to shift off their places, and any strain of that kind tips them.", "A linear fit to the stresses all the same gives, in GPa, C₁₁ = 109, C₁₂ = 72.5, C₄₄ = 52.7 (atoms relaxed under strains of about 1%). Hill's mean of those gives a bulk modulus of 84.7 GPa and a shear modulus of 34.5 GPa. These numbers may be far off, and don't count as results."]}, "run_times": {"this_calculation": ["The learned potential PET-OMat, finite-difference Hessian to precondition DFT's relaxation, 3 runs (27 atoms): 10 to 13 s each on 4 vCPUs (AMD EPYC), summing to 35 s.", "VASP, AM05 relaxation in a fixed cell for the elastic constants, 3 runs (27 atoms, 4×4×4 k-mesh): from 85 s (2 steps) to 8.8 min (4 steps) on 32 vCPUs (AMD EPYC), summing to 18 min.", "Together these used 9.8 vCPU-hours."]}}